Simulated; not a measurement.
{"formula": "W6Ni6C", "space_group": "Fd-3m", "property": "optical response and colour of a metal", "method": {"name": "r²SCAN", "program": "dft", "known_error": "In our tests on 21 metals, its reflectance near 633 nm missed the measured one by 4 percentage points in the median, but by 19 to 28 in copper, TiN and AuAl₂, and in an earlier test by 38 in VN."}, "notes": ["The spectrum is that of independent particles, without local fields or spin–orbit coupling. The free electrons' damping isn't calculated, but taken as 0.1 eV. The transitions between bands are smeared by 0.1 eV, and their lifetimes, which would smooth peaks and dips, are left out.", "A reflectance is a flat surface's at normal incidence, and the colour is that of its mirror reflection in daylight. They and ε are means over polarisations. The film is free-standing and has that mean ε, and the sunlight is AM1.5G. The sphere is far smaller than the wavelength, and a value for a range is a mean over photon energy.", "The lowest plasmon is taken as the first energy at which ε₁ rises through zero with an ε₂ under 2, or under 5 if that zero is sharp. The strongest peak of energy loss can lie far higher. Over 8 eV ε₁ often grazes zero, so the plasmon can be many eV wide, and another zero could have counted. Its energy hasn't been tested against measurement."], "values": {"unscreened_plasma_energy_of_free_electrons_eV": 2.33, "lowest_plasmon_eV": 21.87, "interband_onset_eV": null, "reflectance_percent": {"450 nm": 56, "550 nm": 61, "633 nm": 63, "650 nm": 63}, "permittivity_at_633_nm": {"ε1": -5.0, "ε2": 30}, "interband_ε2": {"0.5 eV": 136, "0.75 eV": 94, "1 eV": 57, "1.25 eV": 48, "1.5 eV": 39, "2 eV": 29, "3 eV": 20, "5 eV": 11}, "plasmonic_quality_−ε1/ε2_at_633_nm": 0.17, "colour_CIELAB": {"L*": 82, "a*": 1, "b*": 5, "C*": 5}, "sunlight_absorbed_by_an_opaque_piece_percent": 34, "daylight_through_a_10_nm_film_percent": 17, "absorption_of_a_small_sphere_in_water_um2_per_um3": {"400 to 700 nm": 12, "700 to 1350 nm": 3.4}, "mean_interband_ε2_from_800_to_2500_nm": 70}, "structure": {"origin_choice": 2, "cell": {"a": 10.839}, "sites": [["W", "48f", 0.4246, 0.125, 0.125], ["Ni", "16c", 0, 0, 0], ["Ni", "32e", 0.2085, 0.2085, 0.2085], ["C", "8b", 0.375, 0.375, 0.375]], "relaxed_in": "r²SCAN", "starting_structure": "a calculated one from the Materials Project"}, "ground_state": {"method": "r²SCAN", "program": "dft", "energy_above_hull_meV_per_atom": 3, "magnetic_order": "none"}, "notes_on_the_results": {"notes": ["The DFT code found the electrons' ground state again for the spectrum, with its own PAW datasets, at the structure that an earlier build had relaxed. Since the spectrum nears the absorption edge of a shell in those datasets' cores, the DFT code then generated new datasets on the fly, with more valence electrons, and repeated the SCF. The spectrum is from those. The spectrum's ε₁ includes, at each photon energy, the part from the empty bands above those that are summed, and from the atoms' cores where their datasets allow that.", "The mean ε₁ first rises through zero at 9.75 eV, but with an ε₂ of 2.8 that is too damped to count as a plasmon. With such a loss a zero counts only if its width is under a fifth of its energy, and this one's width is 2.53 eV. The lowest zero that is sharp, or has little loss, is the plasmon at 21.87 eV.", "The mean ε₂ of the transitions between bands is already over 1 at 0.3 eV, the lowest energy that is looked at, so no onset is given. A clear window, in which it stays under 1 just above the plasmon, is looked for only where the plasmon lies under 5 eV.", "The absorption of a small sphere of it in water has no strong, clear peak between 0.5 and 5 eV, but rises to 47 μm² per μm³ by 5 eV. The sphere's plasmon needs ε₁ near −3.5 and a small ε₂."]}, "run_times": {"this_property": ["r²SCAN single point with independent-particle optics (26 atoms, 6×6×6 k-mesh, 225 empty bands, k·p interpolation between the k-points): 4.2 min on 16 vCPUs (Intel Xeon)."]}}